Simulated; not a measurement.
{"formula": "Rb3Ag2F9", "space_group": "P-3m1", "property": "relaxed structure and formation energy", "method": {"name": "r²SCAN", "program": "dft", "known_error": "On oxides and halides in our tests, it missed measured formation enthalpies by 0.07 eV per atom and volumes by 1% on average. Its competing phases and elements may have used any of our builds. Put on one zero, their energies agreed within 0.13 meV per atom in nine of ten, but about one magnetic run in fifty ended in another state."}, "notes": ["A learned potential took the relaxation's first steps, and DFT finished it. No distortion of lower symmetry was looked for, except any that an order of spins or orbitals brings, so the crystal may be unstable against one.", "In our tests the cohesive energies of 22 transition metals missed by 0.4 eV per atom on average, and a compound carries its elements' errors in proportion.", "A label such as Rb1 counts that element's sites, in the structure's order.", "The formation energy is relative to bcc Rb, fcc Ag and F₂ molecules.", "Our list of phases has no other structure of this formula, so none was compared.", "r²SCAN can choose the wrong magnetic order, or give one to a crystal that really has none."], "caution": "Some of these results are doubtful; see the notes after them.", "structure": {"cell": {"a": 6.042, "c": 7.615}, "sites": [["Rb", "1a", 0, 0, 0], ["Rb", "2d", "1/3", "2/3", 0.3649], ["Ag", "2d", "1/3", "2/3", 0.8426], ["F", "3e", 0.5, 0, 0], ["F", "6i", 0.1746, 0.8254, 0.6906]], "relaxed_in": "r²SCAN", "before_relaxation": {"source": "a calculated one from the Alexandria database", "space_group": "P-3m1", "cell": {"a": 6.163, "c": 7.804}, "sites": [["Rb", "1a", 0, 0, 0], ["Rb", "2d", "1/3", "2/3", 0.3716], ["Ag", "2d", "1/3", "2/3", 0.8472], ["F", "3e", 0.5, 0, 0], ["F", "6i", 0.1746, 0.8254, 0.696]]}}, "values": {"formation_energy_eV_per_atom": -2.038, "energy_above_hull_meV_per_atom": 26, "cohesive_energy_eV_per_atom": 3.17, "band_gap_eV": 1.22, "gap_is_direct": false, "least_direct_gap_eV": 1.31, "density_g_per_cm3": 4.44, "volume_Å3_per_atom": 17.2, "magnetic_order": "antiferromagnetic", "kind_of_order_is_decided_in_this_method": true, "net_moment_μB_per_formula_unit": 0.0, "dimensions_of_bonding": 3, "is_polar": false, "nearest_neighbours_Å": {"Ag–F": 2.02, "Rb–F": 2.98}, "neighbours": {"Rb1": "12 F (6 at 2.98 and 6 at 3.02 Å) [RbF₁₂ cuboctahedron]", "Rb2": "12 F (3 at 2.98, 6 at 3.05 and 3 at 3.28 Å) [RbF₁₂ cuboctahedron]", "Ag": "6 F (3 at 2.02 and 3 at 2.12 Å) [AgF₆ octahedron]", "F1": "2 Ag at 2.12 Å (180° apart) and 4 Rb (2 at 3.02 and 2 at 3.28 Å)", "F2": "1 Ag at 2.02 Å and 4 Rb (2 at 2.98 and 2 at 3.05 Å)"}, "shortest_distances_of_other_pairs_Å": {"Rb–Ag": 3.64}, "lowest_mixture_of_other_formulas": [{"formula": "RbAgF4", "space_group": "P2_1/c", "share_of_atoms": 0.643, "formation_energy_eV_per_atom": -1.921, "structure_is_by_analogy": true}, {"formula": "Rb3AgF6", "space_group": "P2_1/c", "share_of_atoms": 0.357, "formation_energy_eV_per_atom": -2.321, "structure_is_from": "Alexandria"}], "energy_above_that_mixture_meV_per_atom": 26}, "notes_on_the_results": {"notes": ["The hull is built from a list of measured and predicted phases of these elements, in the same method. Most of those were relaxed by a learned potential and then loosely by DFT, which in a few left the potential's cell as it was. Where a further search of such a phase's structure and magnetic order ended lower and lowers the hull, that result counts.", "Through its 6 F, Ag shares corners with 3 Ag (Ag–F–Ag 180°). That count leaves out Rb.", "The band gap is indirect, from K to L. The least direct gap lies at L.", "Without a U, the gap in r²SCAN of a compound with moments on an open d shell can be several times too narrow."]}, "run_times": {"relaxation_and_ground_state": ["The learned potential PET-MAD, first guess at the structure, which DFT may not use (14 atoms): 13 s on 4 vCPUs (AMD EPYC).", "r²SCAN single point, 10 runs (14 atoms): from 7 s (36 k-points, spin-polarised) to 45 s (144 k-points, spin-polarised) on 4 vCPUs (Intel Xeon), summing to 3.3 min.", "r²SCAN single point, 7 runs: from 8 s (28 atoms, 50 k-points, spin-polarised, light settings) to 44 s (28 atoms, 72 k-points, spin-polarised, light settings) on 16 vCPUs (Intel Xeon), summing to 2.4 min.", "r²SCAN relaxation, 4 runs (14 atoms, 5 steps): from 10 s (144 k-points) to 14 s (144 k-points, spin-polarised) on 16 vCPUs (Intel Xeon), summing to 49 s.", "r²SCAN relaxation (14 atoms, 36 k-points, spin-polarised, 5 steps): 24 s on 4 vCPUs (Intel Xeon).", "r²SCAN single point with band energies, 2 runs (14 atoms, 144 k-points, spin-polarised): 18 s (bands at 33 k-points) and 21 s (bands at 39 k-points) on 16 vCPUs (Intel Xeon).", "Together these used 77 vCPU-minutes."]}}